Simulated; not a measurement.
{"formula": "Sr3P", "space_group": "Pnma", "property": "plasma frequency and Fermi velocity", "method": {"name": "r²SCAN+rVV10", "program": "The DFT code and BoltzTraP2 26.3.1", "known_error": "In our tests on 28 metals, its plasma frequencies missed the measured ones by 13% in the median and were mostly too high, most of all in the magnets Fe and FeSn, at 1.7 and 2.6 times the measured."}, "notes": ["BoltzTraP2 interpolated the bands from 168 irreducible k-points. The sums over the Fermi surface are at 300 K, without spin–orbit coupling. The plasma frequency is Drude's, unscreened. All electrons are taken to have one mean free path λ, which isn't calculated. Correlations that make electrons heavier are left out.", "These are the figures of the magnetic order that is given, and can change much with that order."], "caution": "Some of these results are doubtful; see the notes after them.", "values": {"plasma_frequency_eV": 0.49, "rms_fermi_velocity_1e5_m_per_s": 1.82, "resistivity_times_mean_free_path_1e-16_ohm_m2": 443, "lowest_plasma_frequency_eV": 0.33, "highest_plasma_frequency_eV": 0.67, "resistivity_times_mean_free_path_along_best_axis_1e-16_ohm_m2": 243, "resistivity_times_mean_free_path_along_worst_axis_1e-16_ohm_m2": 783, "spin_polarisation_of_current_percent": -13}, "structure": {"cell": {"a": 7.895, "b": 11.081, "c": 7.044}, "sites": [["Sr", "4c", 0.0473, 0.25, 0.1714], ["Sr", "8d", 0.1625, 0.0758, 0.6831], ["P", "4c", 0.3734, 0.25, 0.9251]], "relaxed_in": "r²SCAN+rVV10", "starting_structure": "a calculated one from the Alexandria database"}, "ground_state": {"method": "r²SCAN+rVV10", "program": "dft", "energy_above_hull_meV_per_atom": 81, "magnetic_order": "ferromagnetic", "kind_of_order_is_decided_in_this_method": false}, "notes_on_the_results": {"notes": ["The plasma frequency is 0.67 eV along b, 0.40 along c and 0.33 along a, with a root mean square of 0.49.", "The resistivity times λ is 243 × 10⁻¹⁶ Ω m² along b, 726 along c and 783 along a, with a harmonic mean of 443.", "The mean plasma frequency is 0.32 eV for the majority spin and 0.37 eV for the minority spin, which add in squares. In these sums the two spins have 0.09 and 0.02 states per eV and atom, with root-mean-square velocities of 1.31 and 3.41 × 10⁵ m/s. With one relaxation time, the current's spin polarisation is 13%, in favour of the minority spin.", "In this method it has few carriers, whose number rests on a slight overlap of the bands, so these figures are only rough.", "The remaining notes are on the crystal's structure and ground state.", "Another structure of this formula, one from Alexandria in space group R-3m, lies 6 meV per atom below the crystal.", "DFT often gives a metal weak moments that the real one lacks, so this one's may not be real.", "The ground state's bands, in r²SCAN+rVV10, touch or overlap only slightly, and that functional can close a real gap."]}, "run_times": {"this_property": ["r²SCAN+rVV10 single point with band energies, 5 runs (16 atoms, 150 k-points, spin-polarised): from 63 s (bands at 72 k-points) to 2.3 min (bands at 320 k-points) on 16 vCPUs (Intel Xeon), summing to 8.2 min.", "BoltzTraP2, band interpolation and Boltzmann transport, 3 runs (16 atoms): from 2 s (10 bands, 30 irreducible k-points) to 2 s (11 bands, 168 irreducible k-points) on 4 vCPUs (AMD EPYC), summing to 6 s.", "Together these used 2.2 vCPU-hours."]}}